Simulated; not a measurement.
{"formula": "CoFe5(PO4)6", "space_group": "R3", "property": "band gap", "method": {"name": "HSE06, without phonons or spin–orbit coupling", "program": "dft", "known_error": "In our tests on 44 magnetic insulators of 3d metals, HSE06 missed the measured gap, mostly an edge of absorption, by 0.7 eV on average, and was usually too wide."}, "notes": ["The least direct gap is taken within one spin.", "Excitations within a partly filled d shell can absorb light far below this gap.", "Coordinates of k are in the reciprocal axes of the conventional cell.", "The remaining notes are on the crystal's structure and ground state.", "r²SCAN+U can choose the wrong magnetic order, or give one to a crystal that really has none."], "structure": {"cell": {"a": 8.568, "c": 20.079}, "sites": [["Co", "3a", 0, 0, 0.0007], ["Fe", "3a", 0, 0, 0.1462], ["Fe", "3a", 0, 0, 0.2937], ["Fe", "3a", 0, 0, 0.5011], ["Fe", "3a", 0, 0, 0.6481], ["Fe", "3a", 0, 0, 0.7946], ["P", "9b", 0, 0.2977, 0.8983], ["P", "9b", 0.0348, 0.6667, 0.064], ["O", "9b", 0.0101, 0.1774, 0.5764], ["O", "9b", 0.0097, 0.8329, 0.075], ["O", "9b", 0.0118, 0.2057, 0.9611], ["O", "9b", 0.0107, 0.8063, 0.4595], ["O", "9b", 0.1393, 0.6773, 0.0019], ["O", "9b", 0.1425, 0.4613, 0.5032], ["O", "9b", 0.1667, 0.4883, 0.886], ["O", "9b", 0.1664, 0.6765, 0.3864]], "relaxed_in": "r²SCAN+U (U = 2.3 eV on Co and 2.5 eV on Fe)", "starting_structure": "a calculated one from the Alexandria database"}, "values": {"band_gap_eV": 2.94, "gap_type": "indirect", "valence_top_at": "zone-boundary point k = (0, 0, 1.5)", "conduction_bottom_at": "zone-boundary point k = (0, 0.5, 1)", "least_direct_gap_eV": 2.99, "least_direct_gap_at": "zone-boundary point k = (0, 0, 1.5)", "sizes_of_the_largest_moments_within_atomic_spheres_μB": {"Fe": 4.16, "Co": 3.1, "O": 0.1}}, "ground_state": {"method": "r²SCAN+U", "program": "dft", "energy_above_hull_meV_per_atom": 48, "band_gap_eV": 1.68, "magnetic_order": "ferrimagnetic", "kind_of_order_is_decided_in_this_method": false}, "notes_on_the_results": {"notes": ["Both edges belong to the majority spin."]}, "run_times": {"this_property": ["HSE06 single point with band energies (36 atoms, 16 k-points, bands at 4 k-points, spin-polarised): 2.3 min on 16 vCPUs (AMD EPYC)."]}}